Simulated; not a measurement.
{"formula": "Mo2AsP", "space_group": "Imm2", "property": "plasma frequency and Fermi velocity", "method": {"name": "r²SCAN", "program": "The DFT code and BoltzTraP2 26.3.1", "known_error": "In our tests on 28 metals, its plasma frequencies missed the measured ones by 13% in the median and were mostly too high, most of all in the magnets Fe and FeSn, at 1.7 and 2.6 times the measured."}, "notes": ["BoltzTraP2 interpolated the bands from 503 irreducible k-points. The sums over the Fermi surface are at 300 K, without spin–orbit coupling. The plasma frequency is Drude's, unscreened. All electrons are taken to have one mean free path λ, which isn't calculated. Correlations that make electrons heavier are left out."], "structure": {"cell": {"a": 3.27, "b": 3.272, "c": 11.453}, "sites": [["Mo", "2a", 0, 0, 0], ["Mo", "2b", 0, 0.5, 0.2631], ["As", "2a", 0, 0, 0.5891], ["P", "2b", 0, 0.5, 0.8398]], "relaxed_in": "r²SCAN", "starting_structure": "a calculated one from the Alexandria database"}, "values": {"plasma_frequency_eV": 4.17, "rms_fermi_velocity_1e5_m_per_s": 3.97, "resistivity_times_mean_free_path_1e-16_ohm_m2": 12.1, "lowest_plasma_frequency_eV": 3.84, "highest_plasma_frequency_eV": 4.48, "resistivity_times_mean_free_path_along_best_axis_1e-16_ohm_m2": 11.1, "resistivity_times_mean_free_path_along_worst_axis_1e-16_ohm_m2": 14.3}, "ground_state": {"method": "r²SCAN", "program": "dft", "energy_above_hull_meV_per_atom": 68, "magnetic_order": "none"}, "notes_on_the_results": {"notes": ["The plasma frequency is 4.48 eV along b, 4.16 along c and 3.84 along a, with a root mean square of 4.17. On their own k-mesh, these sums have 0.65 states per eV and atom at the Fermi level.", "The resistivity times λ is 11.1 × 10⁻¹⁶ Ω m² along c, 11.2 along b and 14.3 along a, with a harmonic mean of 12.1."]}, "run_times": {"this_property": ["r²SCAN single point with band energies, 3 runs (4 atoms, 768 k-points): from 14 s (bands at 503 k-points) to 18 s (bands at 197 k-points) on 4 vCPUs (AMD EPYC), summing to 46 s.", "BoltzTraP2, band interpolation and Boltzmann transport, 2 runs (4 atoms, 3 bands): 5 s (197 irreducible k-points) and 5 s (503 irreducible k-points) on 4 vCPUs (AMD EPYC).", "Together these used 3.7 vCPU-minutes."]}}